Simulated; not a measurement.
{"formula": "Pb(OH)I", "space_group": "Pnma", "property": "infrared spectrum", "method": {"name": "r²SCAN, from the harmonic vibrations at Γ and the Born charges", "program": "dft", "known_error": "In our tests of r²SCAN on 200 measured infrared and Raman lines of 41 crystals, half of the frequencies were within 1.6% and nine in ten within 7%, soft ones worst, but no intensity was compared with a measurement."}, "notes": ["By symmetry, the optical modes are 8Ag + 4B1g + 8B2g + 4B3g, seen in Raman spectra alone; 7B1u + 3B2u + 7B3u, seen in infrared spectra alone; and 4Au, seen in neither.", "Only a few kinds of bond are examined in naming a mode's motion, so it may also stretch others.", "The lines are at their harmonic, transverse frequencies. Stability away from Γ wasn't calculated. Intensities are areas, averaged over directions and for a mole of the formula as it's written. A relative one has the largest as 100, and is null where symmetry forbids the line. Brackets give the direction of the field that is absorbed. Only the main shares of the kinetic energy are given.", "Harmonic stretches of bonds to H lie several per cent above the real ones.", "The values leave out spin–orbit coupling.", "The remaining notes are on the crystal's structure and ground state.", "The gap in r²SCAN is typically 20 to 30% too narrow, by our tests.", "With spin–orbit coupling a gap in r²SCAN is usually too narrow, so it needn't be nearer the real one than the gap without."], "structure": {"cell": {"a": 7.915, "b": 4.233, "c": 10.557}, "sites": [["Pb", "4c", 0.1803, 0.25, 0.0794], ["O", "4c", 0.3858, 0.25, 0.4656], ["H", "4c", 0.3146, 0.25, 0.3911], ["I", "4c", 0.4483, 0.25, 0.8189]], "relaxed_in": "r²SCAN", "starting_structure": "a measured one from the Crystallography Open Database"}, "values": {"infrared_active_lines": 17, "strongest_line_cm-1": 614, "its_intensity_km_per_mol": 390, "total_intensity_km_per_mol": 1694, "highest_polar_longitudinal_frequency_cm-1": 3724, "lines": [{"frequency_cm-1": 23, "symmetry": "Au", "relative_intensity": null, "raman_active": false, "kinetic_energy": "Pb 97%"}, {"frequency_cm-1": 27, "symmetry": "B1u (∥ c)", "relative_intensity": 0, "raman_active": false, "kinetic_energy": "Pb 91%"}, {"frequency_cm-1": 30, "symmetry": "Ag", "relative_intensity": null, "raman_active": true, "kinetic_energy": "Pb 86%"}, {"frequency_cm-1": 42, "symmetry": "B2u (∥ b)", "relative_intensity": 23, "raman_active": false, "kinetic_energy": "I 62%, Pb 38%"}, {"frequency_cm-1": 43, "symmetry": "Au", "relative_intensity": null, "raman_active": false, "kinetic_energy": "I 100%"}, {"frequency_cm-1": 46, "symmetry": "B1g", "relative_intensity": null, "raman_active": true, "kinetic_energy": "I 72%, Pb 28%"}, {"frequency_cm-1": 47, "symmetry": "B3u (∥ a)", "relative_intensity": 5, "raman_active": false, "kinetic_energy": "Pb 57%, I 40%"}, {"frequency_cm-1": 47, "symmetry": "B1g", "relative_intensity": null, "raman_active": true, "kinetic_energy": "Pb 72%, I 28%"}, {"frequency_cm-1": 49, "symmetry": "B3g", "relative_intensity": null, "raman_active": true, "kinetic_energy": "I 93%"}, {"frequency_cm-1": 50, "symmetry": "B2g", "relative_intensity": null, "raman_active": true, "kinetic_energy": "Pb 79%, I 20%"}, {"frequency_cm-1": 50, "symmetry": "B3g", "relative_intensity": null, "raman_active": true, "kinetic_energy": "Pb 93%"}, {"frequency_cm-1": 51, "symmetry": "Ag", "relative_intensity": null, "raman_active": true, "kinetic_energy": "I 98%"}, {"frequency_cm-1": 56, "symmetry": "B1u (∥ c)", "relative_intensity": 19, "raman_active": false, "kinetic_energy": "I 62%, Pb 37%"}, {"frequency_cm-1": 62, "symmetry": "B3u (∥ a)", "relative_intensity": 6, "raman_active": false, "kinetic_energy": "I 65%, Pb 31%"}, {"frequency_cm-1": 63, "symmetry": "Ag", "relative_intensity": null, "raman_active": true, "kinetic_energy": "I 87%"}, {"frequency_cm-1": 71, "symmetry": "B3u (∥ a)", "relative_intensity": 2, "raman_active": false, "kinetic_energy": "I 58%, Pb 40%"}, {"frequency_cm-1": 73, "symmetry": "B2g", "relative_intensity": null, "raman_active": true, "kinetic_energy": "I 92%"}, {"frequency_cm-1": 73, "symmetry": "B1u (∥ c)", "relative_intensity": 0, "raman_active": false, "kinetic_energy": "I 97%"}, {"frequency_cm-1": 87, "symmetry": "B2g", "relative_intensity": null, "raman_active": true, "kinetic_energy": "I 86%"}, {"frequency_cm-1": 104, "symmetry": "Ag", "relative_intensity": null, "raman_active": true, "kinetic_energy": "Pb 95%"}, {"frequency_cm-1": 107, "symmetry": "B2g", "relative_intensity": null, "raman_active": true, "kinetic_energy": "Pb 97%"}, {"frequency_cm-1": 197, "symmetry": "B2u (∥ b)", "relative_intensity": 74, "raman_active": false, "kinetic_energy": "O 88%", "motion": "shifts OH groups"}, {"frequency_cm-1": 197, "symmetry": "Au", "relative_intensity": null, "raman_active": false, "kinetic_energy": "O 90%", "motion": "shifts OH groups"}, {"frequency_cm-1": 253, "symmetry": "B2g", "relative_intensity": null, "raman_active": true, "kinetic_energy": "O 92%", "motion": "shifts OH groups"}, {"frequency_cm-1": 254, "symmetry": "Ag", "relative_intensity": null, "raman_active": true, "kinetic_energy": "O 91%", "motion": "shifts OH groups"}, {"frequency_cm-1": 259, "symmetry": "B1g", "relative_intensity": null, "raman_active": true, "kinetic_energy": "O 98%", "motion": "shifts OH groups"}, {"frequency_cm-1": 261, "symmetry": "B3g", "relative_intensity": null, "raman_active": true, "kinetic_energy": "O 97%", "motion": "shifts OH groups"}, {"frequency_cm-1": 265, "symmetry": "B1u (∥ c)", "relative_intensity": 13, "raman_active": false, "kinetic_energy": "O 89%", "motion": "shifts OH groups"}, {"frequency_cm-1": 272, "symmetry": "B3u (∥ a)", "relative_intensity": 3, "raman_active": false, "kinetic_energy": "O 88%", "motion": "shifts OH groups"}, {"frequency_cm-1": 304, "symmetry": "B1u (∥ c)", "relative_intensity": 19, "raman_active": false, "kinetic_energy": "O 85%", "motion": "shifts OH groups"}, {"frequency_cm-1": 314, "symmetry": "B3u (∥ a)", "relative_intensity": 50, "raman_active": false, "kinetic_energy": "O 84%", "motion": "shifts OH groups"}, {"frequency_cm-1": 320, "symmetry": "Ag", "relative_intensity": null, "raman_active": true, "kinetic_energy": "O 92%", "motion": "shifts OH groups"}, {"frequency_cm-1": 321, "symmetry": "B2g", "relative_intensity": null, "raman_active": true, "kinetic_energy": "O 92%", "motion": "shifts OH groups"}, {"frequency_cm-1": 614, "symmetry": "B2u (∥ b)", "relative_intensity": 100, "raman_active": false, "kinetic_energy": "H 93%", "motion": "turns OH groups"}, {"frequency_cm-1": 621, "symmetry": "B1g", "relative_intensity": null, "raman_active": true, "kinetic_energy": "H 98%", "motion": "turns OH groups"}, {"frequency_cm-1": 621, "symmetry": "Au", "relative_intensity": null, "raman_active": false, "kinetic_energy": "H 93%", "motion": "turns OH groups"}, {"frequency_cm-1": 628, "symmetry": "B3g", "relative_intensity": null, "raman_active": true, "kinetic_energy": "H 98%", "motion": "turns OH groups"}, {"frequency_cm-1": 660, "symmetry": "B3u (∥ a)", "relative_intensity": 49, "raman_active": false, "kinetic_energy": "H 90%", "motion": "turns OH groups"}, {"frequency_cm-1": 660, "symmetry": "Ag", "relative_intensity": null, "raman_active": true, "kinetic_energy": "H 91%", "motion": "turns OH groups"}, {"frequency_cm-1": 684, "symmetry": "B1u (∥ c)", "relative_intensity": 7, "raman_active": false, "kinetic_energy": "H 91%", "motion": "turns OH groups"}, {"frequency_cm-1": 688, "symmetry": "B2g", "relative_intensity": null, "raman_active": true, "kinetic_energy": "H 93%", "motion": "turns OH groups"}, {"frequency_cm-1": 3719, "symmetry": "Ag", "relative_intensity": null, "raman_active": true, "kinetic_energy": "H 94%", "motion": "stretches O–H"}, {"frequency_cm-1": 3721, "symmetry": "B1u (∥ c)", "relative_intensity": 26, "raman_active": false, "kinetic_energy": "H 94%", "motion": "stretches O–H"}, {"frequency_cm-1": 3721, "symmetry": "B2g", "relative_intensity": null, "raman_active": true, "kinetic_energy": "H 94%", "motion": "stretches O–H"}, {"frequency_cm-1": 3721, "symmetry": "B3u (∥ a)", "relative_intensity": 37, "raman_active": false, "kinetic_energy": "H 94%", "motion": "stretches O–H"}]}, "ground_state": {"method": "r²SCAN", "program": "dft", "energy_above_hull_meV_per_atom": 0, "magnetic_order": "none"}, "notes_on_the_results": {"notes": ["The Born charges, as means over directions and each element's atoms, are 3.57 for Pb, −2.18 for O, 0.39 for H and −1.78 for I. A line's dipole needn't follow from the mean Born charges, since their principal values run from −2.76 to −1.23 for O."]}, "run_times": {"this_property": ["r²SCAN DFPT Γ-point phonons, permittivity and Born charges with their ground state (16 atoms, 36 k-points, further k-points of its own for the field's response): 45 s on 16 vCPUs (AMD EPYC).", "r²SCAN DFPT Γ-point phonons with their ground state (16 atoms, 120 k-points): 45 s on 16 vCPUs (AMD EPYC).", "Together these used 24 vCPU-minutes."]}}